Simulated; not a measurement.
{"formula": "Sc2IrO6", "space_group": "P4_2/mnm", "property": "Bader charges", "method": {"name": "r²SCAN, with Bader's analysis of the density", "program": "our DFT code", "known_error": "In our tests on over 100 crystals, our DFT code's and VASP's mean charges of an element differed by 0.01 e in the median, and by about 0.3 e at most, in perchlorates, where our DFT code's match a calculation with all the electrons."}, "notes": ["A Bader charge is not an oxidation state: in a salt it's usually smaller, and in an alloy it also counts how the atoms share the space.", "Our own script averages the atoms' charges, and gives any maximum of the density on a bond between two like atoms of a non-metal or metalloid to those atoms.", "The values leave out spin–orbit coupling.", "The remaining notes are on the crystal's structure and ground state.", "The ground state's band edges weren't searched for again with spin–orbit coupling, so its gap with that may be too wide. The ground state's two gaps alone don't show whether spin–orbit coupling has inverted the bands.", "The magnetic orders were compared without spin–orbit coupling, which is strong on Ir, and can change which is lowest.", "r²SCAN can choose the wrong magnetic order, or give one to a crystal that really has none."], "caution": "The crystal's structure or ground state is in some doubt; see the notes after the results.", "values": {"mean_charges_e": {"Sc": 2.13, "Ir": 2.36, "O": -1.1}, "mean_basin_volumes_Å3": {"Sc": 8.4, "Ir": 10.5, "O": 13.0}}, "structure": {"cell": {"a": 4.741, "c": 9.351}, "sites": [["Sc", "4e", 0, 0, 0.3332], ["Ir", "2a", 0, 0, 0], ["O", "4f", 0.2887, 0.2887, 0], ["O", "8j", 0.3097, 0.3097, 0.3467]], "relaxed_in": "r²SCAN", "starting_structure": "a calculated one from the Alexandria database"}, "ground_state": {"method": "r²SCAN", "program": "our DFT code", "energy_above_hull_meV_per_atom": 47, "magnetic_order": "antiferromagnetic"}, "notes_on_the_results": {"notes": ["The remaining notes are on the crystal's structure and ground state.", "Without a U, the gap in r²SCAN of a compound with moments on an open d shell can be several times too narrow."]}, "run_times": {"this_property": ["Our DFT code, r²SCAN single point with Bader charges (36 atoms, 96 k-points, spin-polarised): 25 s on 16 vCPUs (AMD EPYC)."]}}